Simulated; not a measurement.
{"material": "amorphous SiO₂/largely crystalline HfO₂ with an oxide layer of 75% Tl and 25% Lu", "family": "dipole layers between amorphous silica and largely crystalline hafnia", "design": {"dopant": "Tl", "codopant": "Lu", "share": 25}, "added_cations_1e14_per_cm2": {"Lu": 1.81, "Tl": 5.44}, "method": "Learned potentials made this structure. NEP89 quenched the two films, and PET-MAD relaxed them, and then, with every mass set to 25 u, melted the middle of the stack at 5000 K, held it at 3200 K for 4.5 ps, cooled it to 1400 K in 9 ps and then to 100 K, and relaxed it. r²SCAN at 500 eV (PAW, Γ point, dipole correction) then relaxed it for up to 12 steps, towards 0.12 eV/Å. Atoms tagged 0 stayed where the potentials put them, and those tagged 2 moved as one body. The undoped stacks' and crystalline oxides' values were calculated beforehand in the DFT code, with the same PAW files. A threshold shift is the vacuum step of a blank, which is the same stack with a layer of HfO₂, less this stack's.", "check_against_measurements": "This method missed its check: for six elements, differences between mean shifts were 0.32 V off, where 0.25 was allowed and predicting no change gives 0.44. That supports a large change's direction, and not its size. The other quantities are unchecked. No measured shift was compared for Lu. No measured shift was compared for Tl.", "limits": "There is no silicon channel, gate metal or fixed charge, and the layer was put at the interface by hand. The potentials have no explicit long-range electrostatics. PET-MAD's energies favour large dipoles more than r²SCAN's do, so it probably exaggerates differences between layers. The slab's free faces can set its gap. The melt's height is fixed by an assumed volume for each oxide, which the added thickness mostly repeats.", "note": "This is one small glass. Its step scatters from glass to glass by 0.6 to 1.2 V, depending on the layer, so only the mean of many is a prediction. A state's shares are as the DFT code divides it among the atoms, and another division would give other shares.", "zero_of_the_shifts": "The blank only adds HfO₂ to HfO₂, which should shift nothing, yet its vacuum step lies 0.26 ± 0.05 V from that of the stack with no layer, for an unknown cause. So the zero of these shifts is unsure by about that much, and those from the blank were mostly more negative than the measured ones.", "threshold_shift_of_all_cells_V": {"mean": -0.872, "standard_error": 0.071, "cells": 125, "mean_from_the_stack_with_no_layer": -0.607}, "r2SCAN": {"vacuum_step_hafnia_less_silica_eV": -0.806, "slab_gap_eV": 3.094, "highest_filled_state_shares": {"O": 0.59, "Si": 0.02, "Hf": 0.02, "Tl": 0.37, "Lu": 0.01}, "lowest_empty_state_shares": {"O": 0.28, "Si": 0.01, "Hf": 0.02, "Tl": 0.68, "Lu": 0.01}, "threshold_shift_V": -0.339, "largest_force_left_eV_per_angstrom": 0.348, "dopants": {"Lu": {"effective_coordination_number": 4.38, "oxygen_bond_angstrom": 2.135, "share_of_its_oxygens_on_Si": 0.67, "share_of_its_oxygens_on_Hf": 0.33}, "Tl": {"effective_coordination_number": 3.25, "oxygen_bond_angstrom": 2.667, "share_of_its_oxygens_on_Si": 0.72, "share_of_its_oxygens_on_Hf": 0.5}}, "Si_O_Si_bridges": 41, "oxygens_on_one_Si": 14, "O_O_bonds": 0}, "structure_from_the_learned_potentials": {"cell_angstrom": [10.5, 10.5, 29.0], "elements": "O O O O O O O O O Si O O Si Si O Si Si Si O O O O O O O Si O O O O O Si O O O O O O O O O O Si Si Si O Si O O O Si O O O Si Si O O Si Si Si O Si O Si Si O O Si O Si Si O Hf O O Hf Hf Hf O O Hf Hf O O O O Hf O O O O Hf Hf Hf Hf Hf O O O O Hf Hf O O O Hf O Hf O O O Hf Hf O O Hf O O Hf O Hf O O O Hf Hf O O O O O O Hf O O O O O O O O O O Tl O Tl Tl Tl Lu Tl O O Tl Lu O O O", "tags": "01101110110101000101001000100111001000011100110111111101000100000100111121112212122111121122111111222112222212221121222222121221111122122212111111111111111111", "positions_angstrom": [[2.528, 2.356, 7.775], [1.492, 10.191, 9.378], [6.376, 7.867, 10.685], [9.384, 2.866, 5.502], [2.95, 3.209, 12.092], [9.993, 4.762, 12.716], [7.609, 5.483, 11.727], [5.701, 1.542, 8.161], [4.343, 2.089, 10.243], [1.461, 7.426, 9.961], [9.777, 0.232, 5.772], [8.956, 3.042, 11.242], [1.121, 2.605, 8.549], [6.46, 6.679, 11.974], [4.651, 5.591, 5.233], [5.046, 5.304, 8.387], [5.757, 1.38, 6.548], [10.358, 9.831, 9.579], [10.267, 6.33, 7.588], [7.953, 0.937, 12.557], [6.161, 8.542, 7.89], [0.676, 4.146, 8.393], [5.005, 5.989, 12.076], [8.3, 8.687, 6.221], [2.06, 7.514, 8.373], [2.782, 2.344, 6.157], [2.907, 0.452, 11.392], [6.246, 7.569, 5.447], [6.214, 5.723, 7.355], [1.589, 5.953, 10.507], [0.024, 8.267, 10.103], [8.994, 4.67, 11.397], [2.756, 3.814, 5.469], [6.211, 10.37, 6.073], [7.004, 1.798, 10.259], [10.495, 1.789, 7.708], [9.468, 9.701, 8.227], [2.093, 6.323, 6.064], [4.251, 1.66, 5.934], [4.331, 9.379, 9.62], [1.544, 2.313, 10.084], [2.456, 8.328, 10.937], [6.706, 8.83, 6.393], [8.045, 3.649, 6.089], [2.837, 9.757, 10.277], [0.017, 2.705, 19.606], [3.29, 5.213, 6.051], [3.85, 6.26, 17.726], [9.509, 0.454, 10.453], [4.709, 6.668, 9.205], [1.964, 2.724, 15.841], [5.644, 4.053, 9.256], [7.012, 8.994, 16.352], [1.883, 5.546, 13.59], [1.117, 7.121, 7.102], [8.387, 1.516, 11.127], [1.428, 1.684, 5.508], [7.371, 4.934, 5.261], [9.78, 4.975, 8.354], [2.902, 2.073, 10.989], [6.162, 5.963, 5.75], [6.855, 2.518, 6.112], [9.676, 9.382, 6.656], [8.59, 4.231, 7.529], [10.389, 1.69, 6.076], [5.424, 8.14, 9.326], [3.717, 4.89, 7.581], [0.492, 8.458, 6.411], [3.576, 7.193, 16.383], [9.362, 5.23, 9.906], [5.71, 2.422, 9.492], [0.505, 4.903, 14.04], [3.508, 9.174, 23.767], [3.19, 4.184, 18.012], [5.233, 3.788, 18.222], [6.33, 6.526, 17.764], [1.759, 2.773, 23.337], [1.76, 8.022, 23.335], [0.234, 6.579, 16.819], [7.011, 6.733, 23.704], [7.364, 2.937, 19.095], [3.508, 5.358, 22.237], [5.259, 8.021, 23.336], [2.373, 1.289, 15.266], [4.601, 6.73, 15.236], [3.36, 2.766, 19.501], [7.022, 5.755, 20.021], [0.013, 0.108, 22.236], [6.981, 0.52, 20.05], [3.807, 8.789, 16.724], [0.007, 3.924, 23.761], [5.258, 9.488, 21.948], [1.659, 1.601, 19.483], [5.367, 2.002, 19.525], [5.121, 6.753, 19.418], [10.306, 9.557, 18.272], [7.095, 4.687, 17.835], [10.201, 8.547, 16.516], [0.01, 6.734, 23.703], [3.51, 1.484, 23.71], [1.76, 4.237, 21.945], [7.017, 9.753, 18.182], [3.681, 9.615, 18.604], [8.762, 9.492, 21.944], [1.761, 1.511, 21.755], [8.762, 6.763, 21.749], [8.759, 2.771, 23.33], [0.01, 9.175, 23.761], [8.845, 1.692, 19.665], [7.006, 3.922, 23.756], [5.256, 1.509, 21.749], [7.01, 1.482, 23.7], [8.876, 6.704, 19.631], [1.786, 6.504, 19.688], [5.259, 6.76, 21.752], [8.991, 5.71, 17.884], [5.258, 2.772, 23.33], [8.759, 4.24, 21.942], [8.765, 1.512, 21.748], [0.009, 5.357, 22.235], [1.762, 6.759, 21.752], [7.01, 0.106, 22.234], [10.456, 0.172, 20.09], [3.509, 3.925, 23.763], [10.483, 5.635, 20.24], [7.008, 5.357, 22.235], [3.509, 0.107, 22.241], [3.181, 7.995, 19.611], [0.348, 7.686, 18.847], [6.889, 7.433, 13.361], [3.535, 5.422, 20.066], [3.547, 0.398, 20.135], [1.762, 9.486, 21.943], [8.761, 8.024, 23.332], [8.792, 0.471, 17.961], [3.509, 6.732, 23.707], [0.01, 1.483, 23.707], [5.257, 4.238, 21.941], [1.723, 10.38, 18.218], [7.01, 9.173, 23.76], [7.07, 4.788, 15.882], [5.251, 0.626, 18.039], [1.453, 5.35, 18.045], [1.716, 2.622, 17.493], [8.448, 2.801, 14.521], [5.547, 8.689, 19.115], [5.873, 10.108, 12.327], [1.669, 9.429, 14.64], [4.721, 0.787, 15.431], [2.994, 5.314, 11.901], [5.002, 4.174, 14.301], [8.471, 8.584, 19.026], [3.234, 3.786, 16.0], [8.705, 9.479, 14.468], [6.624, 6.984, 15.533], [10.144, 5.767, 15.123], [2.01, 7.075, 16.042], [0.789, 3.457, 14.889]]}, "structure_after_r2SCAN": {"cell_angstrom": [10.5, 10.5, 29.0], "elements": "O O O O O O O O O Si O O Si Si O Si Si Si O O O O O O O Si O O O O O Si O O O O O O O O O O Si Si Si O Si O O O Si O O O Si Si O O Si Si Si O Si O Si Si O O Si O Si Si O Hf O O Hf Hf Hf O O Hf Hf O O O O Hf O O O O Hf Hf Hf Hf Hf O O O O Hf Hf O O O Hf O Hf O O O Hf Hf O O Hf O O Hf O Hf O O O Hf Hf O O O O O O Hf O O O O O O O O O O Tl O Tl Tl Tl Lu Tl O O Tl Lu O O O", "tags": "01101110110101000101001000100111001000011100110111111101000100000100111121112212122111121122111111222112222212221121222222121221111122122212111111111111111111", "positions_angstrom": [[2.528, 2.356, 7.775], [1.477, 10.22, 9.331], [6.3, 7.927, 10.57], [9.384, 2.866, 5.502], [2.863, 3.257, 12.088], [9.744, 5.11, 12.519], [7.37, 5.526, 11.541], [5.701, 1.542, 8.161], [4.293, 2.135, 10.231], [1.445, 7.461, 9.939], [9.777, 0.232, 5.772], [8.866, 3.11, 11.233], [1.121, 2.605, 8.549], [6.304, 6.767, 11.821], [4.651, 5.591, 5.233], [5.046, 5.304, 8.387], [5.757, 1.38, 6.548], [10.354, 9.892, 9.558], [10.267, 6.33, 7.588], [8.021, 0.899, 12.536], [6.161, 8.542, 7.89], [0.676, 4.146, 8.393], [4.863, 6.102, 12.028], [8.3, 8.687, 6.221], [2.06, 7.514, 8.373], [2.782, 2.344, 6.157], [2.87, 0.478, 11.372], [6.246, 7.569, 5.447], [6.214, 5.723, 7.355], [1.495, 5.981, 10.46], [0.009, 8.328, 10.111], [8.784, 4.747, 11.288], [2.756, 3.814, 5.469], [6.211, 10.37, 6.073], [6.942, 1.788, 10.297], [10.495, 1.789, 7.708], [9.468, 9.701, 8.227], [2.093, 6.323, 6.064], [4.251, 1.66, 5.934], [4.254, 9.411, 9.52], [1.506, 2.311, 10.083], [2.433, 8.364, 10.91], [6.706, 8.83, 6.393], [8.045, 3.649, 6.089], [2.81, 9.792, 10.245], [-0.481, 3.562, 19.137], [3.29, 5.213, 6.051], [3.4, 7.124, 17.213], [9.506, 0.524, 10.414], [4.654, 6.683, 9.154], [1.68, 3.356, 15.547], [5.645, 4.056, 9.25], [6.465, 9.84, 15.933], [1.579, 5.93, 13.41], [1.117, 7.121, 7.102], [8.364, 1.555, 11.117], [1.428, 1.684, 5.508], [7.371, 4.934, 5.261], [9.78, 4.975, 8.354], [2.86, 2.109, 10.995], [6.162, 5.963, 5.75], [6.855, 2.518, 6.112], [9.676, 9.382, 6.656], [8.59, 4.231, 7.529], [10.389, 1.69, 6.076], [5.339, 8.168, 9.255], [3.717, 4.89, 7.581], [0.492, 8.458, 6.411], [3.115, 8.068, 15.878], [9.24, 5.289, 9.831], [5.676, 2.428, 9.492], [0.169, 5.35, 13.843], [3.005, 10.069, 23.303], [2.758, 5.04, 17.589], [4.772, 4.675, 17.865], [5.871, 7.363, 17.377], [1.256, 3.669, 22.873], [1.257, 8.918, 22.871], [-0.201, 7.411, 16.383], [6.508, 7.628, 23.24], [6.888, 3.77, 18.679], [3.005, 6.254, 21.772], [4.756, 8.917, 22.872], [2.086, 1.892, 15.074], [4.213, 7.742, 14.755], [2.886, 3.655, 19.116], [6.556, 6.618, 19.59], [-0.49, 1.004, 21.772], [6.484, 1.37, 19.599], [3.239, 9.677, 16.262], [-0.496, 4.819, 23.296], [4.755, 10.384, 21.483], [1.173, 2.462, 19.05], [4.857, 2.854, 19.085], [4.619, 7.629, 18.955], [9.802, 10.414, 17.777], [6.658, 5.51, 17.509], [9.743, 9.376, 16.04], [-0.493, 7.63, 23.239], [3.007, 2.379, 23.245], [1.257, 5.133, 21.481], [6.51, 10.632, 17.724], [3.173, 10.491, 18.133], [8.258, 10.388, 21.479], [1.258, 2.406, 21.291], [8.259, 7.659, 21.285], [8.256, 3.667, 22.866], [-0.493, 10.071, 23.297], [8.373, 2.53, 19.21], [6.503, 4.818, 23.292], [4.753, 2.405, 21.285], [6.507, 2.378, 23.236], [8.389, 7.613, 19.172], [1.285, 7.38, 19.236], [4.756, 7.656, 21.288], [8.513, 6.624, 17.432], [4.754, 3.668, 22.866], [8.256, 5.136, 21.478], [8.262, 2.408, 21.283], [-0.494, 6.253, 21.771], [1.259, 7.655, 21.288], [6.506, 1.001, 21.77], [9.944, 1.032, 19.63], [3.006, 4.82, 23.299], [9.981, 6.522, 19.774], [6.505, 6.253, 21.771], [3.006, 1.002, 21.777], [2.68, 8.858, 19.111], [-0.142, 8.561, 18.386], [6.811, 7.656, 13.088], [3.033, 6.306, 19.59], [3.065, 1.276, 19.668], [1.259, 10.382, 21.479], [8.258, 8.92, 22.868], [8.301, 1.35, 17.472], [3.006, 7.628, 23.243], [-0.494, 2.378, 23.243], [4.754, 5.134, 21.477], [1.214, 11.23, 17.794], [6.507, 10.069, 23.296], [6.609, 5.559, 15.573], [4.762, 1.499, 17.561], [1.008, 6.216, 17.583], [1.325, 3.414, 17.158], [8.394, 2.168, 14.566], [5.038, 9.552, 18.636], [5.859, 10.146, 12.358], [1.106, 10.304, 14.274], [4.393, 1.166, 14.903], [2.85, 5.388, 11.928], [5.146, 4.322, 14.158], [7.987, 9.483, 18.562], [2.904, 4.465, 15.621], [9.234, 8.483, 12.828], [6.219, 7.762, 15.247], [9.803, 6.37, 14.77], [1.548, 7.914, 15.51], [0.386, 3.929, 14.665]]}, "run_times": ["melt and quench of 2 cells with the learned potential PET-MAD, 64 runs (158 atoms): 1,978 to 5,809 s each on 4 vCPUs (AMD EPYC, Intel Xeon).", "r²SCAN relaxation, 126 runs (158 atoms): 113 to 1,008 s each on 16 vCPUs (AMD EPYC, Intel Xeon).", "HSE06 single point, 3 runs (158 atoms): 393 to 486 s each on 16 vCPUs (AMD EPYC)."]}